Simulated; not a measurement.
{"formula": "LaCoGe3", "space_group": "Cmmm", "property": "plasma frequency and Fermi velocity", "method": {"name": "r²SCAN", "program": "The DFT code and BoltzTraP2 26.3.1", "known_error": "In our tests on 28 metals, its plasma frequencies missed the measured ones by 13% in the median and were mostly too high, most of all in the magnets Fe and FeSn, at 1.7 and 2.6 times the measured."}, "notes": ["BoltzTraP2 interpolated the bands from 472 irreducible k-points. The sums over the Fermi surface are at 300 K, without spin–orbit coupling. The plasma frequency is Drude's, unscreened. All electrons are taken to have one mean free path λ, which isn't calculated. Correlations that make electrons heavier are left out.", "These are the figures of the magnetic order that is given, and can change much with that order.", "The remaining notes are on the crystal's structure and ground state.", "r²SCAN puts the magnetic metals Cr, Fe and Co too low in energy beside many of their compounds, so one that has been made can seem unstable, most of all where that element is among its competing phases.", "r²SCAN can give a metal moments that are too large, or that the real one lacks, and can choose the wrong order."], "caution": "The crystal's structure or ground state is in some doubt; see the notes after the results.", "values": {"plasma_frequency_eV": 3.25, "rms_fermi_velocity_1e5_m_per_s": 4.01, "resistivity_times_mean_free_path_1e-16_ohm_m2": 20.7, "lowest_plasma_frequency_eV": 2.01, "highest_plasma_frequency_eV": 3.85, "resistivity_times_mean_free_path_along_best_axis_1e-16_ohm_m2": 15.1, "resistivity_times_mean_free_path_along_worst_axis_1e-16_ohm_m2": 46.7, "spin_polarisation_of_current_percent": 13}, "structure": {"cell": {"a": 4.2, "b": 21.775, "c": 4.249}, "sites": [["La", "4i", 0, 0.168, 0], ["Co", "4j", 0, 0.3942, 0.5], ["Ge", "4i", 0, 0.4432, 0], ["Ge", "4j", 0, 0.057, 0.5], ["Ge", "4j", 0, 0.286, 0.5]], "relaxed_in": "r²SCAN", "starting_structure": "a guess, made by putting other elements into a structure that a learned potential had relaxed, and scaling its cell"}, "ground_state": {"method": "r²SCAN", "program": "dft", "energy_above_hull_meV_per_atom": 67, "magnetic_order": "ferromagnetic", "kind_of_order_is_decided_in_this_method": false}, "notes_on_the_results": {"notes": ["The plasma frequency is 3.85 eV along a, 3.59 along c and 2.01 along b, with a root mean square of 3.25.", "The resistivity times λ is 15.1 × 10⁻¹⁶ Ω m² along a, 17.4 along c and 46.7 along b, with a harmonic mean of 20.7.", "The mean plasma frequency is 2.44 eV for the majority spin and 2.15 eV for the minority spin, which add in squares. In these sums the two spins have 0.22 and 0.27 states per eV and atom, with root-mean-square velocities of 4.50 and 3.57 × 10⁵ m/s. With one relaxation time, the current's spin polarisation is 13%, in favour of the majority spin.", "The remaining notes are on the crystal's structure and ground state.", "The crystal lies 67 meV per atom above another structure of this formula, a measured one (COD 1527923) in space group I4mm.", "The magnetic order is undecided, since the lowest states are too close to rank with confidence."]}, "run_times": {"this_property": ["r²SCAN single point with band energies, 5 runs (10 atoms, 480 k-points, spin-polarised): from 17 s (bands at 238 k-points) to 48 s (bands at 320 k-points) on 16 vCPUs (AMD EPYC), summing to 2.8 min.", "BoltzTraP2, band interpolation and Boltzmann transport, 3 runs (10 atoms): from 7 s (11 bands, 85 irreducible k-points) to 7 s (12 bands, 472 irreducible k-points) on 4 vCPUs (AMD EPYC), summing to 21 s.", "Together these used 46 vCPU-minutes."]}}